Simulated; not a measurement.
{"formula": "TiMo", "space_group": "Cmmm", "property": "magnetic ground state among collinear orders", "method": {"name": "r²SCAN", "program": "dft", "known_error": "On metals with no moment on V to Ni or in an f shell in our tests, it told rightly whether a magnet has a net moment or is an antiferromagnet in 4 of 7, gave moments to 7 of 18 that have no magnetic order, and made weak magnets' moments several times too large. Its competing phases and elements may have used any of our builds. Put on one zero, their energies agreed within 0.13 meV per atom in nine of ten, but about one magnetic run in fifty ended in another state."}, "notes": ["The moments are spins alone, and a site's is that within a sphere whose radius is about 0.4 of its atom's shortest bond.", "A label such as Ti2 counts that element's sites, in the structure's order."], "caution": "Some of these results are doubtful; see the notes after them.", "structure": {"cell": {"a": 4.499, "b": 15.903, "c": 4.493}, "sites": [["Ti", "2a", 0, 0, 0], ["Ti", "4i", 0, 0.1898, 0], ["Ti", "4j", 0, 0.3076, 0.5], ["Mo", "2c", 0.5, 0, 0.5], ["Mo", "4i", 0, 0.4008, 0], ["Mo", "4j", 0, 0.0989, 0.5]], "relaxed_in": "r²SCAN", "starting_structure": "a calculated one from the Open Quantum Materials Database"}, "values": {"magnetic_order": "antiferromagnetic", "kind_of_order_is_decided_in_this_method": false, "net_moment_μB_per_formula_unit": 0.0, "site_moments_μB": {"Ti2": [0.29, -0.29], "Ti3": [0.44, -0.44], "Mo2": [0.07, -0.07], "Mo3": [0.07, -0.07]}, "list_of_orders": [{"order": "the ground state's order (spins opposed in none of the Ti3–Ti3 pairs at 2.90 Å, none of the Ti2–Ti3 pairs at 3.18 Å, none of the Ti3–Ti3 pairs at 4.50 Å and all of the Ti2–Ti2 pairs at 6.04 Å)", "energy_meV_per_magnetic_atom": -4.3}, {"order": "parallel spins", "energy_meV_per_magnetic_atom": 0}, {"order": "spins opposed in all of the Ti2–Ti3 pairs at 3.18 Å and none of the Ti3–Ti3 pairs at 4.50 Å (0.4 μB on only half of the Ti)", "energy_meV_per_magnetic_atom": 5.7}, {"order": "spins opposed in all of the Ti3–Ti3 pairs at 2.90 Å, all of the Ti2–Ti3 pairs at 3.18 Å, none of the Ti3–Ti3 pairs at 4.50 Å and all of the Ti2–Ti2 pairs at 6.04 Å (0.2 μB on Ti)", "energy_meV_per_magnetic_atom": 6.9}]}, "ground_state": {"method": "r²SCAN", "program": "dft", "energy_above_hull_meV_per_atom": 72}, "notes_on_the_results": {"notes": ["By their coarse meshes of k-points, the list's energies can be several meV off.", "Another structure of this formula, one from Alexandria in space group Imma, lies 65 meV per atom below the crystal.", "The magnetic order is undecided, since the lowest states are too close to rank with confidence. One of them has a net moment of 0.4 μB per formula unit, and the values are for another. Spins are parallel out to 5.38 Å, and opposed in all of the Ti2–Ti2 pairs at 6.04 Å and in all of the Ti3–Ti3 pairs at 6.12 Å. The spins form (010) layers 1.9 to 6.1 Å apart, two up and two down. DFT often gives a metal weak moments that the real one lacks, so this one's may not be real.", "This is the lowest state found from 27 collinear starts. The list's distances and energies, per magnetic atom, are from rougher runs with fewer k-points, on the structure relaxed from parallel spins. With the full k-points, and relaxed only where that promised a gain, this state lies 2.3 meV per magnetic atom below parallel spins. Relaxing this order promised next to no gain, so its structure is the one to which the parallel start relaxed. The list leaves out further states, from +7.6 up. The atoms that count as magnetic here are 4/5 of the Ti."]}}